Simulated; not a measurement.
{"formula": "SrAu3Be", "space_group": "P4/nmm", "property": "relaxed structure and formation energy", "method": {"name": "r²SCAN", "program": "dft", "known_error": "On alloys and other crystals with few anions or none in our tests, it missed measured formation enthalpies by 0.05 eV per atom and volumes by 1.5% on average. Its competing phases and elements may have used any of our builds. Put on one zero, their energies agreed within 0.13 meV per atom in nine of ten, but about one magnetic run in fifty ended in another state."}, "notes": ["A learned potential took the relaxation's first steps, and DFT finished it. No distortion of lower symmetry was looked for, except any that an order of spins or orbitals brings, so the crystal may be unstable against one.", "The values with spin–orbit coupling rest on a further run, with no atom moved. All the others leave it out.", "The hull is built from a list of measured and predicted phases of these elements, in the same method. Most of those were relaxed by a learned potential and then loosely by DFT, which in a few left the potential's cell as it was.", "In our tests the cohesive energies of 22 transition metals missed by 0.4 eV per atom on average, and a compound carries its elements' errors in proportion.", "The states at the Fermi level are averaged over about 0.1 eV.", "A label such as Au1 counts that element's sites, in the structure's order.", "The formation energy is relative to fcc Sr (ferromagnetic in r²SCAN, unlike the real metal; the moments lower that metal by about 8 meV per Sr atom), fcc Au and hcp Be."], "structure": {"origin_choice": 2, "cell": {"a": 6.375, "c": 4.928}, "sites": [["Sr", "2a", 0.75, 0.25, 0], ["Au", "2c", 0.25, 0.25, 0.1341], ["Au", "4e", 0, 0, 0.5], ["Be", "2c", 0.25, 0.25, 0.6735]], "relaxed_in": "r²SCAN", "before_relaxation": {"source": "a calculated one, made by putting other elements into a structure from the Materials Project or the Crystallography Open Database and relaxing it with the learned potential PET-OMat", "space_group": "P4/nmm", "origin_choice": 2, "cell": {"a": 6.475, "c": 4.899}, "sites": [["Sr", "2a", 0.75, 0.25, 0], ["Au", "2c", 0.25, 0.25, 0.1255], ["Au", "4e", 0, 0, 0.5], ["Be", "2c", 0.25, 0.25, 0.6592]]}}, "values": {"formation_energy_eV_per_atom": -0.524, "energy_above_hull_meV_per_atom": 8, "cohesive_energy_eV_per_atom": 3.7, "band_gap_eV": 0.0, "states_at_fermi_level_per_eV_per_atom": 0.31, "unenhanced_sommerfeld_coefficient_mJ_per_K2_per_mol_of_atoms": 0.73, "density_g_per_cm3": 11.4, "volume_Å3_per_atom": 20.03, "magnetic_order": "none", "formation_energy_with_spin_orbit_eV_per_atom": -0.523, "band_gap_with_spin_orbit_eV": 0.0, "states_at_fermi_level_with_spin_orbit_per_eV_per_atom": 0.32, "dimensions_of_bonding": 3, "is_polar": false, "nearest_neighbours_Å": {"Au–Be": 2.27, "Sr–Au": 3.26}, "neighbours": {"Sr": "12 Au (4 at 3.26 and 8 at 3.34 Å) and 4 Be at 3.57 Å", "Au1": "2 Be at 2.27 and 2.66 Å, 4 Au at 2.89 Å and 4 Sr at 3.26 Å", "Au2": "2 Be at 2.41 Å (180° apart), 6 Au (2 at 2.89 and 4 at 3.19 Å) and 4 Sr at 3.34 Å", "Be": "6 Au (1 at 2.27, 4 at 2.41 and 1 at 2.66 Å) and 4 Sr at 3.57 Å"}, "lowest_mixture_of_other_formulas": [{"formula": "SrAu2", "space_group": "Imma", "share_of_atoms": 0.467, "formation_energy_eV_per_atom": -0.793, "structure_is_from": "the Materials Project"}, {"formula": "AuBe3", "space_group": "R3m", "share_of_atoms": 0.267, "formation_energy_eV_per_atom": -0.125, "structure_is_by_analogy": true}, {"formula": "SrAu5", "space_group": "P6/mmm", "share_of_atoms": 0.267, "formation_energy_eV_per_atom": -0.482, "structure_is_from": "the Materials Project"}], "energy_above_that_mixture_meV_per_atom": 8}, "notes_on_the_results": {"notes": ["Another structure of this formula, one built by analogy with a form of BaAu₃Ge, in space group I4mm, is level with the crystal, and has nearly the same volume.", "No lower state came from starting with parallel spins."]}, "run_times": {"relaxation_and_ground_state": ["The learned potential PET-MAD, first guess at the structure, which DFT may not use (10 atoms): 24 s on 4 vCPUs (Intel Xeon).", "r²SCAN single point, 5 runs (10 atoms): from 10 s (160 k-points, light settings) to 20 s (432 k-points) on 4 vCPUs (Intel Xeon), summing to 77 s.", "r²SCAN relaxation (10 atoms, 180 k-points, 5 steps): 24 s on 4 vCPUs (Intel Xeon Platinum 8488C).", "r²SCAN single point with band energies (10 atoms, 216 k-points, bands at 126 k-points): 30 s on 4 vCPUs (Intel Xeon 6975P-C).", "r²SCAN single point with density of states (10 atoms, 108 k-points, 864-point k-mesh for the density of states): 18 s on 4 vCPUs (Intel Xeon 6975P-C).", "r²SCAN+SOC single point with density of states (10 atoms, 108 k-points, 864-point k-mesh for the density of states): 99 s on 4 vCPUs (Intel Xeon Platinum 8488C).", "Together these used 18 vCPU-minutes."]}}